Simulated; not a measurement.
{"formula": "CaCr2HfO6", "space_group": "R3", "property": "magnetic ground state among collinear orders", "method": {"name": "r²SCAN+U (U = 1 eV on Cr)", "program": "dft", "known_error": "On oxides and halides with a U in our tests, it told rightly whether a magnet has a net moment or is an antiferromagnet in 158 of 184, missed measured ordered moments by 0.3 μB on average, and gave an order to 10 of 11 that really have none. Its competing phases and elements may have used one too. Put on one zero, their energies agreed within 0.13 meV per atom in nine of ten, but about one magnetic run in fifty ended in another state."}, "notes": ["The moments are spins alone, and a site's is that within a sphere whose radius is about 0.4 of its atom's shortest bond.", "A label such as Cr1 counts that element's sites, in the structure's order.", "The values with spin–orbit coupling rest on a further run, with no atom moved and the spins started along c. All the others leave it out.", "In our tests on oxides, the gap in r²SCAN with a U missed measured ones by 0.5 eV on average, and was about as often too wide as too narrow."], "caution": "Some of these results are doubtful; see the notes after them.", "values": {"magnetic_order": "antiferromagnetic", "kind_of_order_is_decided_in_this_method": true, "net_moment_μB_per_formula_unit": 0.0, "site_moments_μB": {"Cr1": [2.4, -2.4], "Cr2": [2.43, -2.43]}, "with_spin_orbit": {"sizes_of_spin_moments_μB": {"Cr": 2.41}}, "without_it_on_the_same_k_points": {"sizes_of_spin_moments_μB": {"Cr": 2.41}}, "list_of_orders": [{"order": "the ground state's order (spins opposed in none of the Cr1–Cr2 pairs at 3.80 Å and all at 3.84 Å)", "energy_meV_per_magnetic_atom": -12.9}, {"order": "spins opposed in all of the Cr1–Cr2 pairs at 3.80 Å and all at 3.84 Å", "energy_meV_per_magnetic_atom": -5.8}, {"order": "spins opposed in 1/3 of the Cr1–Cr2 pairs at 3.80 Å and 2/3 at 3.84 Å", "energy_meV_per_magnetic_atom": -5.3}, {"order": "spins opposed in 2/3 of the Cr1–Cr2 pairs at 3.80 Å and 2/3 at 3.84 Å", "energy_meV_per_magnetic_atom": -3.8}, {"order": "parallel spins", "energy_meV_per_magnetic_atom": 0}]}, "structure": {"cell": {"a": 5.291, "c": 13.713}, "sites": [["Ca", "3a", 0, 0, 0], ["Cr", "3a", 0, 0, 0.2236], ["Cr", "3a", 0, 0, 0.7259], ["Hf", "3a", 0, 0, 0.5165], ["O", "9b", 0.0395, 0.3412, 0.8017], ["O", "9b", 0.0905, 0.7349, 0.2955]], "relaxed_in": "r²SCAN+U (U = 1 eV on Cr)", "starting_structure": "a calculated one from the Alexandria database"}, "ground_state": {"method": "r²SCAN+U", "program": "dft", "energy_above_hull_meV_per_atom": 69}, "notes_on_the_results": {"notes": ["By their coarse meshes of k-points, the list's energies can be several meV off.", "Spins are parallel out to 3.80 Å, and opposed in all of the Cr1–Cr2 pairs at 3.83 Å and in none of the Cr1–Cr1 pairs at 5.29 Å. The spins form (001) layers 2.3 Å apart, two up and two down. The pairs that O bridges at over 140° are Cr–O–Cr at 3.83 Å (151°), all opposed.", "This is the lowest state found from nine collinear starts. The list's distances and energies, per Cr, are from rougher runs with fewer k-points, on the structure relaxed from parallel spins. With the two compared states relaxed and with the full k-points, this state lies 14.5 meV per Cr below parallel spins. The list leaves out further states, from −1.9 up."]}}